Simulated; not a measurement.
{"formula": "Ba3EuI8", "space_group": "I4/mmm", "property": "relaxed structure and formation energy", "method": {"name": "r²SCAN+rVV10", "program": "our DFT code"}, "notes": ["A learned potential took the relaxation's first steps, and DFT finished it. No distortion of lower symmetry was looked for, except any that an order of spins or orbitals brings, so the crystal may be unstable against one.", "The values with spin–orbit coupling rest on a further run, with no atom moved and the spins started along c. All the others leave it out. In our tests on six compounds, our DFT code and VASP differed by 0.01 eV per atom on average in the coupling's effect on the formation energy.", "The hull is built from a list of measured and predicted phases of these elements, in the same method. Most of those were relaxed by a learned potential and then loosely by DFT, which in a few left the potential's cell as it was.", "A label such as Ba1 counts that element's sites, in the structure's order.", "The formation energy is relative to bcc Ba, distorted bcc Eu (antiferromagnetic in r²SCAN+rVV10) and solid I₂.", "Our list of phases has no other structure of this formula, so none was compared.", "r²SCAN can make the volume of a compound of divalent Eu 5% too small.", "With spin–orbit coupling a gap in r²SCAN+rVV10 is usually too narrow, so it needn't be nearer the real one than the gap without.", "r²SCAN+rVV10 can choose the wrong magnetic order, or give one to a crystal that really has none."], "caution": "Some of these results are doubtful; see the notes after them.", "structure": {"cell": {"a": 8.161, "c": 16.313}, "sites": [["Ba", "2a", 0, 0, 0], ["Ba", "4d", 0, 0.5, 0.25], ["Eu", "2b", 0, 0, 0.5], ["I", "16m", 0.2449, 0.2449, 0.3774]], "relaxed_in": "r²SCAN+rVV10", "before_relaxation": {"source": "a calculated one from the Alexandria database", "space_group": "I4/mmm", "cell": {"a": 8.279, "c": 16.546}, "sites": [["Ba", "2a", 0, 0, 0], ["Ba", "4d", 0, 0.5, 0.25], ["Eu", "2b", 0, 0, 0.5], ["I", "16m", 0.2444, 0.2444, 0.3776]]}}, "values": {"formation_energy_eV_per_atom": -1.988, "energy_above_hull_meV_per_atom": 48, "cohesive_energy_eV_per_atom": 3.71, "band_gap_eV": 1.42, "gap_is_direct": false, "least_direct_gap_eV": 1.43, "density_g_per_cm3": 4.83, "volume_Å3_per_atom": 45.27, "magnetic_order": "ferromagnetic", "kind_of_order_is_decided_in_this_method": false, "net_moment_μB_per_formula_unit": 7.0, "formation_energy_with_spin_orbit_eV_per_atom": -1.969, "band_gap_with_spin_orbit_eV": 1.15, "dimensions_of_bonding": 3, "is_polar": false, "nearest_neighbours_Å": {"Eu–I": 3.46, "Ba–I": 3.56}, "neighbours": {"Ba1": "8 I at 3.56 Å [BaI₈ cube]", "Ba2": "8 I at 3.56 Å [BaI₈ cube]", "Eu": "8 I at 3.46 Å [EuI₈ cube]", "I": "1 Eu at 3.46 Å and 3 Ba at 3.56 Å"}, "lowest_mixture_of_other_formulas": [{"formula": "Ba2EuI6", "space_group": "P-62m", "share_of_atoms": 0.75, "formation_energy_eV_per_atom": -2.017, "structure_is_by_analogy": true}, {"formula": "BaI2", "space_group": "Pnma", "share_of_atoms": 0.25, "formation_energy_eV_per_atom": -2.096, "structure_is_from": "the Materials Project"}], "energy_above_that_mixture_meV_per_atom": 48}, "notes_on_the_results": {"notes": ["Through its 8 I, each Ba shares edges with 8 Ba and 4 Eu. Through its 8 I, Eu shares edges with 12 Ba.", "The relaxed crystal is itself among the listed phases, one built by analogy.", "The magnetic order is undecided, since the lowest states are too close to rank with confidence. The spins lie 8.2 Å or more apart and hardly couple, so they would be paramagnetic at all but the lowest temperatures.", "The gap depends on the order: in r²SCAN+rVV10 and on the same k-points, another state, with opposed spins and no net moment, has a gap that is 0.10 eV wider.", "The band gap is indirect, from Γ to the zone-boundary point k = (0, 0, 1). Both edges of the gap belong to the majority spin. The least direct gap within one spin lies at the zone-boundary point k = (0, 0, 1). r²SCAN puts europium's filled 4f states too high, so the real gap may be much wider than r²SCAN's. Here k is in the reciprocal axes of the conventional cell."], "on_the_method": {"known_error": "On compounds with a large volume per atom in our tests, it missed measured formation enthalpies by 0.06 eV per atom and volumes by 1.7% on average. Its competing phases and elements may have used any of our builds. Put on one zero, their energies agreed within 0.13 meV per atom in nine of ten, but about one magnetic run in fifty ended in another state."}}, "run_times": {"relaxation_and_ground_state": ["The learned potential PET-OMat, first guess at the structure, which DFT may not use (12 atoms): 6 s on 4 vCPUs (AMD EPYC).", "Our DFT code, r²SCAN+rVV10 single point, 5 runs (spin-polarised): from 20 s (12 atoms, 16 k-points, light settings) to 39 s (24 atoms, 8 k-points, light settings) on 4 vCPUs (Intel Xeon), summing to 2.5 min.", "Our DFT code, r²SCAN+rVV10 single point (24 atoms, 16 k-points, spin-polarised, light settings): 32 s on 16 vCPUs (Intel Xeon).", "Our DFT code, r²SCAN+rVV10 relaxation, 4 runs (spin-polarised): from 16 s (12 atoms, 75 k-points, 2 steps) to 59 s (24 atoms, 64 k-points, 2 steps) on 16 vCPUs (Intel Xeon), summing to 2.2 min.", "Our DFT code, r²SCAN+rVV10 single point with band energies, 3 runs (12 atoms, spin-polarised): from 6 s (16 k-points, bands at 9 k-points) to 47 s (128 k-points, bands at 37 k-points) on 16 vCPUs, summing to 65 s.", "Our DFT code, r²SCAN+rVV10+SOC single point with band energies, 2 runs (12 atoms, 16 k-points): 55 s (bands at 9 k-points) and 57 s (with a search for the band edges over many further k-points) on 16 vCPUs (Intel Xeon).", "Together these used 1.7 vCPU-hours."]}}